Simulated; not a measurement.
{"formula": "Pb3Zr2TiO9", "space_group": "Cm", "property": "surface energy and band edges", "of": {"face": "(1 1 -2)", "terminations": ["Pb, with 2 O at 0.19 Å beneath it as cut", "O, with Zr at 0.49 Å beneath it as cut"]}, "method": {"name": "r²SCAN on a slab", "program": "dft"}, "notes": ["The slab's two sides differ, so its energy and stress are their means, and any pair of numbers is in the order of the terminations.", "The slab is bare and stoichiometric. A learned potential (PET-OMat) chose its cut.", "The values leave out spin–orbit coupling.", "The remaining notes are on the crystal's structure and ground state.", "In a wide-gap oxide of Ti, V, Nb, Ta, Mo or W, the gap in r²SCAN is typically 0 to 15% below the measured edge of absorption, by our tests.", "With spin–orbit coupling a gap in r²SCAN is usually too narrow, so it needn't be nearer the real one than the gap without."], "caution": "Some of these results are doubtful; see the notes after them.", "values": {"mean_surface_energy_J_per_m2": null, "ionisation_energy_eV": null, "electron_affinity_eV": null}, "structure": {"cell": {"a": 5.96, "b": 5.84, "c": 12.179, "beta": 90.65}, "sites": [["Pb", "2a", 0, 0, 0], ["Pb", "2a", 0.0036, 0, 0.3425], ["Pb", "2a", 0.0024, 0, 0.6864], ["Zr", "2a", 0.4472, 0, 0.1843], ["Zr", "2a", 0.4486, 0, 0.5276], ["Ti", "2a", 0.4715, 0, 0.8564], ["O", "2a", 0.3997, 0, 0.0159], ["O", "2a", 0.403, 0, 0.7053], ["O", "2a", 0.4046, 0, 0.3602], ["O", "4b", 0.1586, 0.2517, 0.8633], ["O", "4b", 0.1656, 0.2363, 0.1965], ["O", "4b", 0.1679, 0.2369, 0.5393]], "relaxed_in": "r²SCAN", "starting_structure": "a calculated one from the Materials Project", "slab": {"atoms": 75, "thickness_A": 17.3, "surface_cell": {"a": 4.17, "b": 14.71, "gamma": 90.3}}}, "ground_state": {"method": "r²SCAN", "program": "dft", "energy_above_hull_meV_per_atom": 32, "magnetic_order": "none"}, "notes_on_the_results": {"notes": ["As cut, the slab has an electric field inside, from a polar cut or from charge that passes between its sides, and it wasn't relaxed. Another termination of this face needn't have one. Such a field tilts a slab's levels, and makes its energy depend on its thickness. So its figures are unreliable, and none is given as a value.", "The cut breaks 4.9 Pb–O (2.40 to 2.46 Å), 4.9 Zr–O (2.02 to 2.18 Å) and 3.3 Ti–O (1.99 to 2.38 Å) bonds per nm², besides 9.8 Pb–O (2.76 to 3.08 Å) contacts, for the two new faces together."], "on_the_method": {"known_error": "None applies, since it gives no value."}}, "run_times": {"this_property": ["The learned potential PET-OMat, first guess at the structure, which DFT may not use (15 atoms): 15 s on 4 vCPUs (AMD EPYC).", "The learned potential PET-OMat, screening and relaxations of candidate slabs, 5 runs (at most 128 atoms): from 2.5 min (1 face) to 10 min (12 faces) on 16 vCPUs, summing to 23 min.", "r²SCAN single point, 27 runs: from 12 s (30 atoms, 36 k-points) to 18 min (150 atoms, 35 k-points, cell with vacuum) on 16 vCPUs, summing to 75 min.", "r²SCAN single point, 5 runs: from 20 s (15 atoms, 70 k-points) to 31 s (30 atoms, 32 k-points) on 4 vCPUs (AMD EPYC), summing to 1.9 min.", "r²SCAN relaxation in a fixed cell (45 atoms, 8 k-points, cell with vacuum, 8 steps): 48 s on 16 vCPUs (AMD EPYC).", "r²SCAN single point with band energies (15 atoms, 36 k-points, bands at 1 k-point): 11 s on 4 vCPUs (AMD EPYC).", "HSE06 single point with band energies (15 atoms, 36 k-points, bands at 3 k-points): 28 s on 16 vCPUs (AMD EPYC).", "Together these used 27 vCPU-hours.", "These runs were for 10 cuts of its faces together."]}}